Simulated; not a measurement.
{"formula": "MnNi15Al4", "space_group": "P4/mmm", "property": "magnetic ground state among collinear orders", "method": {"name": "r²SCAN", "program": "dft", "known_error": "On metals of V to Ni other than oxides and halides in our tests, it told rightly whether a magnet has a net moment or is an antiferromagnet in 82 of 96, made strong magnets' net moments 14% too large on average, and gave moments to 13 of 22 that have no magnetic order. Its competing phases and elements may have used any of our builds. Put on one zero, their energies agreed within 0.13 meV per atom in nine of ten, but about one magnetic run in fifty ended in another state."}, "notes": ["The moments are spins alone, and a site's is that within a sphere whose radius is about 0.4 of its atom's shortest bond.", "A label such as Ni1 counts that element's sites, in the structure's order.", "Moments that are too large can reverse the polarisation's sign, as they do in iron.", "In our tests r²SCAN made most magnetic metals' net moments too large, a few by over half. A weak moment can be several times too large, and even a large one may not be real."], "caution": "Some of these results are doubtful; see the notes after them.", "structure": {"cell": {"a": 3.536, "c": 17.613}, "sites": [["Mn", "1a", 0, 0, 0], ["Ni", "1c", 0.5, 0.5, 0], ["Ni", "2e", 0, 0.5, 0.5], ["Ni", "2h", 0.5, 0.5, 0.2012], ["Ni", "2h", 0.5, 0.5, 0.4003], ["Ni", "4i", 0, 0.5, 0.1011], ["Ni", "4i", 0, 0.5, 0.3004], ["Al", "2g", 0, 0, 0.2008], ["Al", "2g", 0, 0, 0.4002]], "relaxed_in": "r²SCAN", "starting_structure": "a calculated one from the Alexandria database"}, "values": {"magnetic_order": "ferromagnetic", "kind_of_order_is_decided_in_this_method": true, "net_moment_μB_per_formula_unit": 9.11, "magnetisation_T": 0.48, "site_moments_μB": {"Mn": 3.55, "Ni1": 0.66, "Ni2": 0.36, "Ni3": 0.4, "Ni4": 0.37, "Ni5": 0.56, "Ni6": 0.35, "Al1": -0.04, "Al2": -0.03}, "spin_polarisation_at_fermi_level_percent": -44, "list_of_orders": [{"order": "parallel spins", "energy_meV_per_magnetic_atom": 0}, {"order": "spins opposed in none of the Mn–Mn pairs at 3.54 Å and half at 17.61 Å", "energy_meV_per_magnetic_atom": 6.2}, {"order": "spins opposed in none of the Mn–Mn pairs at 3.54 Å and all at 17.61 Å", "energy_meV_per_magnetic_atom": 11.5}, {"order": "spins opposed in half of the Mn–Mn pairs at 3.54 Å and all at 17.61 Å", "energy_meV_per_magnetic_atom": 48}, {"order": "spins opposed in all of the Mn–Mn pairs at 3.54 Å and none at 17.61 Å", "energy_meV_per_magnetic_atom": 58}]}, "ground_state": {"method": "r²SCAN", "program": "dft", "energy_above_hull_meV_per_atom": 5}, "notes_on_the_results": {"notes": ["By their coarse meshes of k-points, the list's energies can be several meV off.", "The polarisation is averaged over about 0.1 eV, and is negative since it favours the minority spin.", "This is the lowest state found from nine collinear starts. The list's distances and energies, per magnetic atom, are from rougher runs with fewer k-points, on the structure relaxed from parallel spins. With the two compared states relaxed and with the full k-points, the best other state of short period (spins opposed in none of the pairs at 3.54 Å and all at 17.61 Å) lies 12.0 meV per magnetic atom higher. An order that turns over less often, as with two layers up and two down, or unevenly, as with one spin in four, lies closer to parallel spins, at +6.2 meV per magnetic atom in the rougher runs, but isn't counted as the best other state. The list leaves out further states, from +57 up. The atoms that count as magnetic here are all of the Mn and 1/3 of the Ni."]}}